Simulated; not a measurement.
{"formula": "Zr2O(PO4)2", "space_group": "C2/m", "property": "Seebeck coefficient against doping and temperature", "of": {"carriers": "holes"}, "method": {"name": "Boltzmann equation at a constant relaxation time, on r²SCAN's bands with spin–orbit coupling", "program": "The DFT code and BoltzTraP2 26.3.1", "known_error": "In our only tests with gaps over 1 eV in r²SCAN, on three oxides and TiCoSb, whose gaps reach 2.2 eV, it fell short of all 14 measured coefficients, typically by a third."}, "notes": ["BoltzTraP2 interpolated the bands from 150 k-points that symmetry leaves distinct, and misses further points near the edges by about 1 meV.", "Each mass is that of one parabolic band with as many holes and the same conductivity or Seebeck coefficient.", "While one sign of carrier conducts, the coefficient depends on how the relaxation time changes with energy, and not on its length. The second set of values has scattering in proportion to the density of states, which in doped crystals missed measurements by more, nearly always falling short, and sometimes had the wrong sign.", "Doping only moves the Fermi level in the static crystal's bands, which is crude at 10²¹ per cm³. Phonon drag and polarons are left out, and whether the crystal can be so doped or so heated isn't calculated.", "The remaining notes are on the crystal's structure and ground state.", "The gap in r²SCAN is typically 20 to 30% too narrow, by our tests."], "caution": "Some of these results are doubtful; see the notes after them.", "values": {"net_doping_per_cm3": [1e+18, 1e+19, 1e+20, 1e+21], "seebeck_coefficient_microvolt_per_K": {"300 K": [708, 510, 313, 129], "600 K": [782, 584, 386, 192], "900 K": [818, 619, 421, 224]}, "seebeck_coefficient_with_scattering_by_density_of_states_microvolt_per_K": {"300 K": [675, 477, 281, 105], "600 K": [748, 550, 352, 158], "900 K": [785, 587, 388, 191]}, "seebeck_coefficient_by_axis_microvolt_per_K": {"best conducting": {"300 K": [717, 519, 322, 137], "600 K": [787, 589, 391, 195], "900 K": [818, 620, 421, 222]}, "second": {"300 K": [679, 481, 284, 103], "600 K": [762, 563, 366, 177], "900 K": [819, 620, 423, 231]}, "third": {"300 K": [674, 475, 276, 75], "600 K": [749, 551, 353, 168], "900 K": [813, 615, 417, 229]}}, "conductivity_over_relaxation_time_1e18_per_ohm_m_s": {"300 K": [0.0065, 0.064, 0.64, 5.8], "600 K": [0.0054, 0.054, 0.53, 5.0], "900 K": [0.0044, 0.044, 0.43, 4.1]}, "conductivity_over_relaxation_time_by_axis_1e18_per_ohm_m_s": {"best conducting": {"300 K": [0.015, 0.15, 1.5, 14], "600 K": [0.013, 0.13, 1.3, 13], "900 K": [0.011, 0.11, 1.1, 10]}, "second": {"300 K": [0.0032, 0.032, 0.31, 2.3], "600 K": [0.0021, 0.021, 0.21, 1.8], "900 K": [0.0017, 0.017, 0.16, 1.5]}, "third": {"300 K": [0.0013, 0.013, 0.12, 0.83], "600 K": [0.00076, 0.0076, 0.075, 0.61], "900 K": [0.00057, 0.0057, 0.056, 0.51]}}, "fermi_level_below_the_valence_band_top_eV": {"300 K": [-0.16, -0.1, -0.04, 0.05], "600 K": [-0.36, -0.24, -0.12, 0.01], "900 K": [-0.59, -0.41, -0.23, -0.04]}, "conductivity_mass_in_electron_masses": {"300 K": [4.4, 4.4, 4.4, 4.9], "600 K": [5.3, 5.3, 5.3, 5.6], "900 K": [6.4, 6.4, 6.5, 6.9]}, "seebeck_mass_in_electron_masses": {"300 K": [5.3, 5.3, 5.2, 5.0], "600 K": [4.7, 4.7, 4.7, 4.5], "900 K": [4.1, 4.1, 4.1, 3.9]}, "highest_power_factor_over_relaxation_time_1e10_W_per_m_K2_s": {"300 K": 10, "600 K": 18, "900 K": 21}, "doping_at_that_power_factor_per_cm3": {"300 K": 6e+20, "600 K": 1e+21, "900 K": 1e+21}, "seebeck_coefficient_at_that_power_factor_microvolt_per_K": {"300 K": 163, "600 K": 192, "900 K": 224}, "gap_of_these_bands_eV": 4.88}, "structure": {"cell": {"a": 13.786, "b": 6.624, "c": 10.148, "beta": 131.63}, "sites": [["Zr", "4i", 0.0569, 0, 0.4021], ["Zr", "4i", 0.3157, 0, 0.8643], ["P", "4i", 0.1702, 0, 0.0422], ["P", "4i", 0.4072, 0, 0.6648], ["O", "4i", 0.0341, 0, 0.8576], ["O", "4i", 0.1138, 0, 0.656], ["O", "4i", 0.2673, 0, 0.5972], ["O", "4i", 0.2727, 0, 0.0243], ["O", "4i", 0.4842, 0, 0.8661], ["O", "8j", 0.0701, 0.3116, 0.3953], ["O", "8j", 0.1851, 0.1892, 0.1409]], "relaxed_in": "r²SCAN", "starting_structure": "a calculated one from the Materials Project"}, "ground_state": {"method": "r²SCAN", "program": "dft", "energy_above_hull_meV_per_atom": 0, "magnetic_order": "none"}, "notes_on_the_results": {"notes": ["The bands have a gap of 4.88 eV, against a gap of 4.88 eV without spin–orbit coupling.", "Within 0.3 eV of their top, the valence bands have maxima at the zone-boundary point k = (1, 0, 0) (one valley), at the zone-boundary point k = (0, 0, 0.5) (one valley, 0.09 eV lower) and at a point near k = (0.5, 0, −0.49) (2 valleys, 0.17 eV lower). Here k is in the reciprocal axes of the conventional cell. Valleys with a barrier of under 15 meV between them count as one.", "The values without an axis are for grains of all orientations side by side. In so low a symmetry the axes are the conductivity's principal ones, which are found anew at each doping and temperature. It can conduct under 5% as well along the third as it does at best, so the coefficient there is of little use.", "The highest power factor is sought among the dopings of 10¹⁷ to 10²¹ per cm³ that give the coefficient the carriers' own sign, and leave the Fermi level within 0.5 eV of the gap. At 600 and 900 K it is still rising at one of those limits."]}, "run_times": {"this_property": ["r²SCAN+SOC single point with band energies, 2 runs (26 atoms, 36 k-points): 28 s (bands at 35 k-points) and 1.9 min (bands at 155 k-points) on 16 vCPUs (AMD EPYC).", "BoltzTraP2, band interpolation and Boltzmann transport (26 atoms, 22 bands, 150 irreducible k-points): 6 s on 4 vCPUs (Intel Xeon).", "BoltzTraP2, band interpolation and search for valleys (26 atoms, 22 bands, 150 irreducible k-points): 2 s on 4 vCPUs (Intel Xeon).", "Together these used 38 vCPU-minutes."]}}